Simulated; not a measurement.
{"formula": "KMnInF6", "space_group": "P-31c", "property": "magnetic ordering temperature, exchange couplings and magnons", "method": {"name": "r²SCAN+U (U = 1.7 eV on Mn) fit to collinear orders' energies, with a classical Monte Carlo", "program": "The DFT code and UppASD 6.0.2", "known_error": "On oxides and fluorides with a U it was mostly too low, and came within a quarter of the measured ordering temperature for 7 of 9 in our first test but only 1 of 11 in a second, where it gave 0.1 to 2 times the measured one, and it was far too high for a ferromagnetic iodide."}, "notes": ["These values belong to the calculated collinear order, which may well not be the real one, and another order would have others.", "The couplings are from the energies of collinear orders, with the relaxed crystal held. 10 runs were made, in cells of up to 36 atoms. The k-meshes have 15 to 32 points.", "The Curie–Weiss temperature is much rougher than an ordering temperature, and can have the wrong sign where couplings compete.", "A coupling's neighbours are the number of such pairs that an atom of its first site has, on average.", "With the same couplings, quantum spins S would have mean-field and Curie–Weiss temperatures (S + 1)/S times as large as these classical ones.", "With a U the couplings and magnons may still be too strong. Classical spins order too low, which can hide that in the temperature.", "The remaining notes are on the crystal's structure and ground state.", "In our tests on five chlorides and bromides, the gap in r²SCAN with a U was up to 1.5 eV too narrow. We have tested no fluoride, whose gap may be several eV too narrow.", "r²SCAN+U can choose the wrong magnetic order, or give one to a crystal that really has none."], "caution": "The crystal's structure or ground state is in some doubt; see the notes after the results.", "values": {"curie_temperature_K": 0.44, "mean_field_temperature_K": 0.58, "curie_weiss_temperature_K": 0.58, "model_keeps_the_order": true, "magnon_bandwidth_meV": 0.083, "spin_wave_stiffness_meV_Å2": 0.33, "exchange_stiffness_pJ_per_m": 0.0, "mean_spins_with_what_they_induce_μB": {"Mn": 5.0}, "chief_couplings": [{"pair": "Mn–Mn", "distance_Å": 5.67, "neighbours": 6, "J_meV": 0.02}, {"pair": "Mn–Mn", "distance_Å": 6.41, "neighbours": 6, "J_meV": 0.01}, {"pair": "Mn–Mn", "distance_Å": 8.55, "neighbours": 6, "J_meV": 0.0}]}, "structure": {"cell": {"a": 5.667, "c": 11.02}, "sites": [["K", "2b", 0, 0, 0], ["Mn", "2c", "1/3", "2/3", 0.25], ["In", "2d", "2/3", "1/3", 0.25], ["F", "12i", 0.0057, 0.3766, 0.6483]], "relaxed_in": "r²SCAN+U (U = 1.7 eV on Mn)", "starting_structure": "a calculated one from the Alexandria database"}, "ground_state": {"method": "r²SCAN+U", "program": "dft", "energy_above_hull_meV_per_atom": 25, "magnetic_order": "ferromagnetic", "kind_of_order_is_decided_in_this_method": false}, "notes_on_the_results": {"notes": ["They are fitted to E = −Σ J e·e over pairs of unit vectors, so a positive J favours parallel spins. There are 3 couplings, out to 8.6 Å, which take in those of longer bonds. The fit misses the energies by 0.00 meV per spin, where those energies span 0.10 meV per spin.", "All of one atom's couplings add up to: Mn +0.15 meV.", "In the model this order is stable against every small turn, so no spiral, canting or other order lies lower.", "The magnons are from linear spin-wave theory without anisotropy. Their stiffness is the geometric mean of three principal values that run from 0.23 to 0.41 meV Å².", "The remaining notes are on the crystal's structure and ground state.", "The magnetic order is undecided, since the lowest states are too close to rank with confidence.", "The gap depends on the order: in r²SCAN+U and on the same k-points, another state, with opposed spins and no net moment, has a gap that is 0.11 eV wider."]}, "run_times": {"this_property": ["r²SCAN+U single point, 3 runs (spin-polarised): from 26 s to 37 s (both of those: 18 atoms, 32 k-points) on 4 vCPUs (Intel Xeon), summing to 97 s.", "r²SCAN+U single point, 7 runs (36 atoms, spin-polarised): from 11 s to 31 s (both of those: 16 k-points) on 16 vCPUs (Intel Xeon), summing to 2.1 min.", "UppASD, classical Heisenberg Monte Carlo temperature scan with the model's ground state and spin waves (2 spins and 18 couplings per cell, supercells of some thousands of spins): 16 s on 16 vCPUs (AMD EPYC).", "Together these used 44 vCPU-minutes."]}}